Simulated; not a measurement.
{"formula": "Mg4Ta2O9", "space_group": "P-3c1", "property": "an insulator's quasiparticle gap, as photoemission measures it", "method": {"name": "G₀W₀, starting from the crystal as relaxed in r²SCAN", "program": "dft", "settings": {"start": "HSE06"}, "as_run": ["G₀W₀ from HSE06, by the DFT code, on the structure that r²SCAN relaxed in the DFT code, with the screening's full dependence on frequency and without spin–orbit coupling or phonons."], "by_quantity": ["band gap, least direct gap: G₀W₀ from HSE06"], "in_general": "One step of many-body perturbation theory corrects a starting functional's band edges for screened exchange and correlation. Excitons, phonons and spin–orbit coupling, which usually lower absorption edges, are left out. Started from r²SCAN it averaged 0.1 eV above 24 simple solids' measured gaps, and started from HSE06 0.3, scattering by 0.2. From r²SCAN, shallow filled d levels left gaps too narrow, by 1.4 eV in CuCl and 0.5 in ZnO, probably partly because our basis is incomplete. The DFT code calculates the quasiparticle levels. Our own scripts extrapolate them in plane waves and k-points, interpolate the corrections onto the crystal's denser bands, and for heavy atoms may estimate spin–orbit coupling from its effect in r²SCAN."}, "notes": ["G₀W₀ from HSE06, by the DFT code, on the structure that r²SCAN relaxed in the DFT code, with the screening's full dependence on frequency and without spin–orbit coupling or phonons."], "structure": {"cell": {"a": 5.155, "c": 14.029}, "sites": [["Mg", "4d", "1/3", "2/3", 0.0162], ["Mg", "4d", "1/3", "2/3", 0.3094], ["Ta", "4c", 0, 0, 0.1427], ["O", "6f", 0.2885, 0, 0.25], ["O", "12g", 0.0287, 0.3467, 0.9153]], "relaxed_in": "r²SCAN", "starting_structure": "a measured one from the Crystallography Open Database"}, "values": {"band_gap_by_G₀W₀_from_HSE06_in_eV": 7.31, "least_direct_gap_by_G₀W₀_from_HSE06_in_eV": 7.31, "excess_of_the_least_direct_gap_over_the_band_gap_by_G₀W₀_from_HSE06_in_eV": 0}, "notes_on_the_results": {"notes": ["Band gap by G₀W₀: 7.31 eV, direct, at Γ. Other k-points, in another valley or along a flat band, lie so near an edge in energy that whether the gap is direct is too close to tell. Taken at face value, the valence band is 0.03 eV lower at K than at Γ.", "In HSE06, G₀W₀'s two edge states lie 5.98 eV apart. With bare exact exchange in place of HSE06's exchange and correlation they would lie 15.1 eV apart, so screening takes back 7.8 eV. The quasiparticles' weights Z are 0.81 at the top and 0.84 at the bottom.", "Convergence: 24 k-points, with the screening and the empty bands cut off at 100 eV, give an unconverged 6.93 eV. Extrapolating the mesh, from 9 and 24 points, changes that by 0.00 eV. Extrapolating the basis, by runs with harder PAW files and cutoffs of up to 260 eV on a coarser mesh, from r²SCAN, and by a remainder that is fitted to higher cutoffs in small cells, changes it by +0.38 eV. The numerical error is about ±0.08 eV, mostly from the basis.", "Spin–orbit coupling narrows r²SCAN's gap by 0.06 eV."], "on_the_method": {"caveats": ["The numerical error is about ±0.08 eV, mostly from the basis."], "uncertainty_of_the_calculation": {"band gap": "0.08 eV"}}}, "run_times": {"this_calculation": ["G₀W₀@HSE06 quasiparticle energies with their ground state, 2 runs (30 atoms, 853 bands, 100 eV screening cutoff): 3.3 min (9 k-points) and 19 min (24 k-points) on 16 vCPUs (AMD EPYC).", "G₀W₀@r²SCAN quasiparticle energies with their ground state, 2 runs (30 atoms, 4 k-points): 93 s (853 bands, 100 eV screening cutoff) and 2.9 min (937 bands, 105 eV screening cutoff) on 4 vCPUs (AMD EPYC).", "G₀W₀@r²SCAN quasiparticle energies with their ground state (30 atoms, 4 k-points, 1,702 bands, 165 eV screening cutoff): 5.7 min on 16 vCPUs (Intel Xeon).", "G₀W₀@r²SCAN quasiparticle energies with their ground state (30 atoms, 4 k-points, 3,222 bands, 260 eV screening cutoff): 6.6 min on 60 vCPUs (AMD EPYC).", "r²SCAN single point with band energies (30 atoms, 36 k-points, bands at 4 k-points): 7 s on 4 vCPUs (AMD EPYC).", "r²SCAN+SOC single point with band energies (30 atoms, 36 k-points, with a search for the band edges over many further k-points): 2.8 min on 16 vCPUs (AMD EPYC).", "Together these used 15 vCPU-hours."]}}